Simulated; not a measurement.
{"material": "amorphous SiO₂/largely crystalline HfO₂ with an oxide layer of 50% Al and 50% Ho, at 10.9×10¹⁴ cations/cm²", "family": "thinner and thicker dipole layers between amorphous silica and largely crystalline hafnia", "design": {"dopant": "Al", "codopant": "Ho", "share": 50, "cations": 12}, "added_cations_1e14_per_cm2": {"Al": 5.44, "Ho": 5.44}, "method": "Learned potentials made this structure. NEP89 quenched the two films, and PET-MAD relaxed them, and then, with every mass set to 25 u, melted the middle of the stack at 5000 K, held it at 3200 K for 4.5 ps, cooled it to 1400 K in 9 ps and then to 100 K, and relaxed it. r²SCAN in our DFT code at 500 eV (PAW, Γ point, dipole correction) then relaxed it for up to 12 steps, towards 0.12 eV/Å. Atoms tagged 0 stayed where the potentials put them, and those tagged 2 moved as one body. The undoped stacks' and crystalline oxides' values were calculated beforehand in our DFT code, with the same PAW files. A threshold shift is the vacuum step of a blank, which is the same stack with a layer of HfO₂, less this stack's. The learned potential is poor for open 4f shells, so it melted Y in place of Ho, and only the DFT relaxation tells the two apart. There Ho is trivalent, with its 4f electrons held in the core, so their levels are left out of the gap. The blank's layer has as many cations as this one. What HSE06 adds to the blank is taken from a blank with eight. No cell was tested for whether bonds still join the silica to the hafnia.", "check_against_measurements": "At this dose the method failed its check. With La, Al and Y, mean shifts from the blank were 0.37 V off, where predicting no shift gives 0.29, though the three came out in the measured order. From the stack with no layer, which wasn't the check's zero, they were 0.20 V off. The measured values were interpolated or scaled from other doses, and the other elements and quantities are unchecked at this one. Measured with Al alone, in other stacks: +40 mV for each 10¹⁴/cm² (Suarez-Segovia et al., IEEE Electron Device Letters), and +0.12 V for 0.56 nm of its oxide (Zheng et al., IEEE Transactions on Electron Devices, 2022). No measured shift was compared for Ho.", "limits": "There is no silicon channel, gate metal or fixed charge, and the layer was put at the interface by hand. The potentials have no explicit long-range electrostatics. PET-MAD's energies favour large dipoles more than r²SCAN's do, so it probably exaggerates differences between layers. The slab's free faces can set its gap. The melt's height is fixed by an assumed volume for each oxide, which the added thickness mostly repeats.", "note": "This is one small glass. Its step scatters from glass to glass by 0.6 to 1.2 V, depending on the layer, so only the mean of many is a prediction. A state's shares are as our DFT code divides it among the atoms, and another division would give other shares.", "caution": "Some of these results are doubtful; see the notes after them.", "zero_of_the_shifts": "The blank only adds HfO₂ to HfO₂, which should shift nothing, yet its vacuum step lies 0.41 ± 0.05 V from that of the stack with no layer, for an unknown cause. So the zero of these shifts is unsure by about that much, and those from the blank were mostly more negative than the measured ones. This layer's mean shift is negative from the blank and positive from the stack with no layer, so the calculation doesn't show which way it moves a threshold.", "threshold_shift_of_all_cells_V": {"mean": -0.282, "standard_error": 0.087, "cells": 128, "mean_from_the_stack_with_no_layer": 0.128}, "r2SCAN": {"vacuum_step_hafnia_less_silica_eV": 0.063, "slab_gap_eV": 3.695, "highest_filled_state_shares": {"O": 0.95, "Si": 0.0, "Hf": 0.05, "Ho": 0.0, "Al": 0.0}, "lowest_empty_state_shares": {"O": 0.62, "Si": 0.36, "Hf": 0.0, "Ho": 0.01, "Al": 0.01}, "threshold_shift_V": -1.075, "largest_force_left_eV_per_angstrom": 0.091, "dopants": {"Al": {"effective_coordination_number": 4.12, "oxygen_bond_angstrom": 1.794, "share_of_its_oxygens_on_Si": 0.33, "share_of_its_oxygens_on_Hf": 0.48}, "Ho": {"effective_coordination_number": 5.65, "oxygen_bond_angstrom": 2.271, "share_of_its_oxygens_on_Si": 0.44, "share_of_its_oxygens_on_Hf": 0.41}}, "Si_O_Si_bridges": 41, "oxygens_on_one_Si": 14, "O_O_bonds": 0}, "structure_from_the_learned_potentials": {"cell_angstrom": [10.5, 10.5, 30.0], "elements": "O O Si O O O O O O Si Si O Si Si Si O O O Si O O O Si O O O Si Si O O Si O O O Si O Si O O Si O O O O O Si O Si O Si Si O O Si Si Si O O O O O Si O O O O Si Si O O O O Hf O O Hf Hf O O Hf O O O Hf O O O O O O O O O Hf O O O Hf Hf O O Hf O Hf O O Hf O Hf O Hf O O O Hf O Hf Hf O O O O O Hf Hf O Hf Hf Hf Hf O O O O O O Hf O O O O Hf O O O Ho O O Al Al O O O O Al Al Ho Al O O O O Ho O O O Al O Ho O O Ho O Ho", "tags": "011110111000001011111011111000010110111000100010011000110110111011010101211221211111222112112222112221111222212121111222221121121111112211222222111111111111111111111111111111", "positions_angstrom": [[4.499, 5.243, 8.112], [1.82, 2.689, 9.943], [7.274, 2.83, 12.464], [3.399, 9.337, 19.296], [6.735, 6.936, 12.363], [5.368, 9.921, 7.942], [4.749, 5.094, 12.937], [9.489, 0.233, 10.186], [0.631, 7.286, 9.535], [0.792, 3.009, 8.763], [7.914, 2.068, 6.488], [8.447, 5.785, 8.622], [2.76, 0.124, 5.748], [0.438, 2.083, 5.978], [9.496, 6.754, 9.746], [2.792, 8.955, 5.335], [2.391, 3.367, 12.644], [8.788, 8.179, 10.147], [9.91, 5.787, 12.717], [9.514, 5.888, 11.15], [0.052, 9.152, 12.031], [0.823, 3.657, 5.593], [2.224, 7.773, 10.037], [5.888, 0.946, 9.979], [8.161, 9.844, 12.291], [8.094, 2.204, 11.256], [2.56, 9.415, 15.443], [3.788, 9.513, 8.136], [1.086, 4.467, 8.044], [6.609, 2.054, 5.483], [2.963, 7.455, 6.165], [3.1, 6.433, 9.865], [4.731, 3.863, 5.858], [5.754, 2.214, 12.392], [4.289, 5.372, 9.698], [4.02, 1.155, 5.33], [2.92, 2.906, 11.081], [2.294, 8.023, 11.636], [7.194, 4.418, 12.338], [8.201, 5.135, 7.165], [9.337, 1.757, 5.735], [6.716, 5.608, 6.596], [0.048, 1.716, 12.045], [8.079, 3.522, 7.192], [2.84, 0.066, 7.367], [6.01, 0.874, 8.358], [5.658, 5.706, 10.462], [5.057, 2.26, 6.016], [9.622, 5.495, 6.394], [9.56, 1.757, 10.752], [5.141, 0.997, 11.425], [3.342, 8.028, 7.642], [1.396, 0.926, 5.288], [5.08, 5.308, 6.583], [1.187, 8.259, 12.758], [6.031, 5.565, 12.057], [7.493, 1.018, 7.679], [1.805, 8.953, 14.064], [4.056, 2.842, 14.991], [1.676, 6.366, 6.182], [3.892, 3.984, 10.44], [9.286, 7.194, 15.205], [9.9, 2.845, 9.593], [4.261, 6.503, 5.785], [3.045, 9.19, 9.601], [10.238, 4.27, 13.132], [0.707, 5.04, 6.532], [9.208, 9.433, 11.135], [0.707, 1.94, 7.56], [3.604, 1.462, 11.25], [5.08, 1.998, 7.629], [5.217, 10.293, 12.46], [9.028, 4.71, 23.173], [1.696, 7.844, 20.915], [7.818, 5.578, 18.565], [3.777, 2.123, 24.279], [7.277, 2.124, 24.281], [8.793, 3.318, 17.251], [5.526, 6.072, 24.654], [9.264, 7.037, 18.161], [0.242, 2.418, 19.14], [5.129, 2.304, 20.657], [1.841, 3.565, 17.128], [7.239, 5.812, 20.504], [0.273, 8.846, 22.897], [9.029, 3.268, 24.703], [3.776, 8.846, 22.894], [8.806, 7.377, 20.227], [0.565, 10.349, 18.958], [3.781, 6.124, 22.695], [10.393, 6.515, 16.202], [8.886, 6.091, 14.014], [7.271, 8.845, 22.896], [9.021, 9.958, 23.18], [7.275, 6.126, 22.695], [9.022, 0.824, 24.653], [7.182, 3.337, 19.449], [9.268, 3.708, 19.289], [5.524, 9.962, 23.183], [7.281, 3.596, 22.887], [2.026, 3.265, 24.697], [0.102, 0.965, 20.541], [5.762, 10.224, 20.998], [6.617, 3.458, 17.515], [9.036, 4.911, 21.033], [0.277, 6.126, 22.694], [5.529, 4.712, 23.172], [5.525, 0.827, 24.66], [0.273, 7.369, 24.283], [6.135, 7.562, 20.097], [3.775, 7.37, 24.283], [2.872, 2.226, 19.807], [9.021, 8.514, 24.708], [7.318, 0.5, 19.098], [7.341, 10.385, 17.097], [2.057, 4.784, 20.985], [7.016, 1.648, 20.721], [0.275, 2.123, 24.277], [2.024, 6.07, 24.65], [3.779, 3.594, 22.885], [2.025, 0.823, 24.65], [0.273, 0.875, 22.694], [6.795, 4.647, 15.873], [7.586, 9.11, 20.082], [7.271, 7.37, 24.284], [0.731, 7.64, 18.624], [3.788, 4.012, 19.986], [2.024, 9.957, 23.178], [4.541, 7.683, 18.898], [0.7, 6.263, 20.602], [4.59, 3.762, 17.904], [9.029, 10.1, 21.065], [3.326, 6.063, 18.988], [7.045, 10.199, 15.0], [3.782, 0.875, 22.696], [2.025, 8.513, 24.706], [3.801, 0.65, 20.547], [5.46, 4.909, 20.944], [7.272, 0.876, 22.697], [0.277, 3.595, 22.883], [5.522, 8.517, 24.712], [2.029, 4.709, 23.172], [9.025, 6.072, 24.652], [5.527, 3.27, 24.698], [0.007, 5.325, 18.824], [8.924, 3.885, 15.145], [0.634, 6.765, 13.102], [5.718, 7.509, 14.922], [3.442, 3.651, 16.49], [4.779, 8.368, 16.138], [5.571, 9.236, 17.484], [6.311, 1.695, 16.679], [8.968, 2.244, 20.839], [4.146, 9.827, 15.108], [6.431, 6.36, 16.046], [3.645, 4.282, 13.961], [0.577, 1.544, 17.143], [1.6, 9.023, 19.584], [1.788, 0.099, 16.129], [8.05, 7.071, 16.282], [9.139, 0.533, 16.473], [8.271, 8.834, 18.202], [6.509, 8.748, 13.286], [7.808, 2.35, 13.93], [5.223, 6.774, 17.247], [3.119, 5.118, 15.433], [0.701, 2.817, 13.213], [1.936, 10.456, 21.097], [5.404, 1.144, 14.629], [2.961, 8.091, 16.386], [0.099, 2.257, 14.769], [1.83, 5.987, 17.214], [9.469, 8.638, 14.624], [9.209, 0.281, 14.313]]}, "structure_after_r2SCAN": {"cell_angstrom": [10.5, 10.5, 30.0], "elements": "O O Si O O O O O O Si Si O Si Si Si O O O Si O O O Si O O O Si Si O O Si O O O Si O Si O O Si O O O O O Si O Si O Si Si O O Si Si Si O O O O O Si O O O O Si Si O O O O Hf O O Hf Hf O O Hf O O O Hf O O O O O O O O O Hf O O O Hf Hf O O Hf O Hf O O Hf O Hf O Hf O O O Hf O Hf Hf O O O O O Hf Hf O Hf Hf Hf Hf O O O O O O Hf O O O O Hf O O O Ho O O Al Al O O O O Al Al Ho Al O O O O Ho O O O Al O Ho O O Ho O Ho", "tags": "011110111000001011111011111000010110111000100010011000110110111011010101211221211111222112112222112221111222212121111222221121121111112211222222111111111111111111111111111111", "positions_angstrom": [[4.499, 5.243, 8.112], [1.819, 2.61, 9.893], [7.191, 2.845, 12.291], [3.12, 9.472, 18.926], [6.785, 6.966, 12.254], [5.368, 9.921, 7.942], [4.684, 5.199, 12.802], [9.491, 0.336, 9.952], [0.614, 7.32, 9.441], [0.792, 3.009, 8.763], [7.914, 2.068, 6.488], [8.447, 5.785, 8.622], [2.76, 0.124, 5.748], [0.438, 2.083, 5.978], [9.468, 6.816, 9.64], [2.792, 8.955, 5.335], [2.307, 3.412, 12.511], [8.744, 8.261, 9.898], [9.845, 5.837, 12.589], [9.453, 5.988, 11.043], [-0.046, 9.169, 11.767], [0.823, 3.657, 5.593], [2.186, 7.783, 9.997], [5.858, 0.944, 9.952], [8.068, 10.022, 11.958], [7.983, 2.269, 11.036], [2.323, 9.544, 15.282], [3.788, 9.513, 8.136], [1.086, 4.467, 8.044], [6.609, 2.054, 5.483], [2.963, 7.455, 6.165], [3.038, 6.423, 9.846], [4.731, 3.863, 5.858], [5.688, 2.2, 12.303], [4.245, 5.386, 9.679], [4.02, 1.155, 5.33], [2.902, 2.896, 11.02], [2.228, 8.045, 11.596], [7.107, 4.432, 12.219], [8.201, 5.135, 7.165], [9.337, 1.757, 5.735], [6.716, 5.608, 6.596], [-0.106, 1.723, 11.98], [8.079, 3.522, 7.192], [2.84, 0.066, 7.367], [6.01, 0.874, 8.358], [5.622, 5.766, 10.384], [5.057, 2.26, 6.016], [9.622, 5.495, 6.394], [9.477, 1.809, 10.636], [5.083, 0.959, 11.369], [3.342, 8.028, 7.642], [1.396, 0.926, 5.288], [5.08, 5.308, 6.583], [1.04, 8.341, 12.616], [6.005, 5.637, 11.969], [7.493, 1.018, 7.679], [1.468, 9.143, 13.932], [3.876, 2.961, 14.789], [1.676, 6.366, 6.182], [3.873, 3.966, 10.369], [9.026, 7.312, 14.92], [9.893, 2.956, 9.564], [4.261, 6.503, 5.785], [3.035, 9.196, 9.587], [10.206, 4.325, 12.941], [0.707, 5.04, 6.532], [9.141, 9.53, 10.874], [0.707, 1.94, 7.56], [3.553, 1.445, 11.225], [5.08, 1.998, 7.629], [5.153, 10.237, 12.358], [8.724, 4.831, 22.784], [1.477, 7.98, 20.601], [7.539, 5.694, 18.194], [3.472, 2.244, 23.89], [6.972, 2.245, 23.892], [8.542, 3.41, 16.953], [5.221, 6.193, 24.265], [8.984, 7.18, 17.863], [-0.001, 2.569, 18.862], [4.816, 2.439, 20.326], [1.573, 3.753, 16.83], [6.925, 5.923, 20.13], [-0.032, 8.968, 22.508], [8.725, 3.389, 24.314], [3.472, 8.967, 22.505], [8.464, 7.501, 19.89], [0.264, 10.469, 18.604], [3.476, 6.245, 22.306], [10.215, 6.892, 15.931], [8.779, 6.061, 13.847], [6.966, 8.966, 22.507], [8.717, 10.08, 22.791], [6.97, 6.247, 22.306], [8.718, 0.945, 24.264], [6.898, 3.499, 19.127], [9.005, 3.838, 18.976], [5.22, 10.083, 22.794], [6.976, 3.717, 22.498], [1.721, 3.386, 24.308], [-0.22, 1.069, 20.187], [5.467, 10.346, 20.601], [6.371, 3.602, 17.186], [8.737, 5.043, 20.662], [-0.028, 6.248, 22.305], [5.225, 4.833, 22.783], [5.221, 0.948, 24.271], [-0.031, 7.49, 23.894], [5.817, 7.67, 19.721], [3.47, 7.491, 23.894], [2.633, 2.299, 19.302], [8.716, 8.635, 24.319], [7.051, 0.658, 18.762], [7.134, 10.531, 16.806], [1.77, 4.877, 20.601], [6.711, 1.802, 20.375], [-0.03, 2.244, 23.888], [1.72, 6.191, 24.261], [3.474, 3.715, 22.496], [1.72, 0.944, 24.261], [-0.032, 0.996, 22.305], [6.574, 4.746, 15.518], [7.253, 9.234, 19.739], [6.967, 7.491, 23.895], [0.461, 7.761, 18.373], [3.505, 4.099, 19.633], [1.72, 10.078, 22.789], [4.222, 7.796, 18.545], [0.477, 6.413, 20.229], [4.357, 3.914, 17.606], [8.72, 10.207, 20.687], [3.009, 6.186, 18.63], [6.875, 10.385, 14.724], [3.478, 0.996, 22.307], [1.72, 8.634, 24.317], [3.512, 0.768, 20.152], [5.149, 5.034, 20.562], [6.968, 0.997, 22.308], [-0.028, 3.716, 22.494], [5.217, 8.638, 24.323], [1.724, 4.83, 22.783], [8.721, 6.193, 24.263], [5.223, 3.391, 24.309], [-0.269, 5.463, 18.45], [8.746, 3.944, 14.891], [0.505, 6.862, 13.023], [5.518, 7.641, 14.61], [3.19, 3.795, 16.235], [4.568, 8.471, 15.829], [5.359, 9.389, 17.137], [6.077, 1.826, 16.376], [8.666, 2.361, 20.489], [3.877, 9.927, 14.86], [6.184, 6.448, 15.723], [3.526, 4.404, 13.768], [0.358, 1.688, 16.898], [1.331, 9.168, 19.269], [1.617, 0.257, 15.976], [7.803, 7.14, 15.985], [8.971, 0.625, 16.19], [8.002, 8.966, 17.874], [6.618, 8.824, 13.122], [7.821, 2.381, 13.705], [4.99, 6.896, 16.921], [2.91, 5.259, 15.169], [0.615, 2.86, 13.091], [1.638, 10.579, 20.7], [5.127, 1.172, 14.448], [2.74, 8.195, 16.168], [-0.042, 2.35, 14.628], [1.549, 6.108, 16.916], [8.95, 8.69, 14.158], [9.062, 0.436, 14.08]]}, "notes_on_the_results": {"known_limit": "Where our DFT code holds a lanthanide's 4f shell in the core, it uses pslibrary's PAW files with an added f projector. That projector was set by agreement with VASP, so a repeat in VASP isn't wholly independent. "}, "run_times": ["melt and quench of 2 cells with the learned potential PET-MAD, 64 runs (174 atoms): 2,247 to 5,195 s each on 4 vCPUs (AMD EPYC, Intel Xeon).", "r²SCAN relaxation in our DFT code, 128 runs (174 atoms): 154 to 872 s each on 16 vCPUs (AMD EPYC, Intel Xeon).", "HSE06 single point in our DFT code, 4 runs (174 atoms): 819 to 1,365 s each on 16 vCPUs (AMD EPYC, Intel Xeon)."]}